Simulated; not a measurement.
{"formula": "Ca(O2)2", "space_group": "P2/m", "property": "band gap and magnetic moments under pressure", "method": {"name": "r²SCAN+rVV10, from cells of slightly less and more volume with the shape and atoms relaxed, at 0 K", "program": "dft", "known_error": "In our tests of r²SCAN on nine mostly stiff crystals without moments, the gap's dE/d ln V was on average 1.0 eV from the measured one and its dE/dP 7 meV per GPa, though a soft crystal's error per GPa can be many times that, and those tests say nothing of a magnet's slopes."}, "notes": ["The remaining notes are on the crystal's structure and ground state.", "Where the moments lie on non-metals, the gap in r²SCAN+rVV10 can be far narrower than a hybrid functional's.", "r²SCAN+rVV10 can choose the wrong magnetic order, or give one to a crystal that really has none."], "caution": "Some of these results are doubtful; see the notes after them.", "structure": {"cell": {"a": 3.239, "b": 3.191, "c": 6.484, "beta": 97.14}, "sites": [["Ca", "1a", 0, 0, 0], ["O", "2m", 0.1049, 0, 0.4293], ["O", "2n", 0.4713, 0.5, 0.8828]], "relaxed_in": "r²SCAN+rVV10", "starting_structure": "a calculated one from the Alexandria database"}, "values": {"gap_slope_with_pressure_meV_per_GPa": -30.1, "gap_slope_with_log_volume_eV": 0.8, "least_direct_gap_slope_with_log_volume_eV": 0.28, "log_moment_slope_with_log_volume": 0.23, "hydrostatic_bulk_modulus_GPa": 26.6}, "ground_state": {"method": "r²SCAN+rVV10", "program": "dft", "energy_above_hull_meV_per_atom": 87, "band_gap_eV": 0.89, "magnetic_order": "antiferromagnetic"}, "notes_on_the_results": {"notes": ["With 2% less and more volume (steps of 0.02 in ln V), and the shape and atoms relaxed, in the same magnetic order, the pressure changes by +0.59 and −0.48 GPa, which is a bulk modulus of 26.6 GPa. Each 1% of volume changes a by 0.06%, b by 0.12% and c by 0.78%, and the angles too.", "The r²SCAN+rVV10 gap changes by −17 meV when squeezed and by +15 meV when stretched, so dE/d ln V is 0.80 eV and dE/dP is −30.1 meV per GPa.", "The least direct gap changes by −6 meV when squeezed and by +6 meV when stretched, so its dE/d ln V is 0.28 eV and its dE/dP is −10.5 meV per GPa.", "The integral of the spin density's size, which is 0.40 μB per atom, changes by −0.47% when squeezed and by +0.44% when stretched, so d ln m/d ln V is 0.23.", "A slope of under 1 eV in the volume is within the method's error, so even its sign is unsure.", "The remaining notes are on the crystal's structure and ground state.", "The crystal's strongest bonds, judged by their lengths, formed layers before its relaxation, and now form a three-dimensional network."]}, "run_times": {"this_property": ["r²SCAN+rVV10 relaxation in a fixed cell, 9 runs (10 atoms, 300 k-points, spin-polarised): from 9 s (1 step) to 18 s (4 steps) on 16 vCPUs (AMD EPYC), summing to 1.8 min.", "r²SCAN+rVV10 single point with band energies, 3 runs (10 atoms, 300 k-points, spin-polarised): from 10 s (bands at 75 k-points) to 18 s (bands at 69 k-points) on 16 vCPUs (AMD EPYC), summing to 41 s.", "Together these used 40 vCPU-minutes."]}}